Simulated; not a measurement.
{"material": "amorphous HfMgO₃ on monolayer WSe₂", "family": "amorphous insulators on monolayer channels", "design": {"channel": "WSe2", "host": "Hf", "guest": "Mg", "share": 0.5, "nitrogen": 0}, "what": "one periodic stack of amorphous HfMgO₃ and monolayer WSe₂, with two interfaces", "formula": "Hf26Mg26W12H8O82Se24", "method": "A stack is periodic, with one perfect trigonal prismatic sheet of 12 formula units between the two faces of a film of the insulator. The film was melted and quenched alone by the learned potential PET-MAD, with every mass set to 25 u, and four hydrogens on each face, which extra anions balance (two H₂O in an oxide). Restraints kept it within 21 Å, the anions apart, and each hydrogen on an anion near its face. That potential, with D3's dispersion, laid the sheet on the film and set the stack's height. Then r²SCAN+rVV10 relaxed its atoms for up to about eight steps at Γ, and r²SCAN at one other k-point lined up the sheet and the film's middle by the potentials at their atoms. The insulator's edges are medians over 6 cells of the glass alone, which PET-MAD quenched and r²SCAN relaxed. They are from PBE0 with 1/ε∞ of exact exchange, in one snapshot of PET-MAD's zero-point and 300 K vibrations. The sheet is cut from the 2H crystal, as r²SCAN+rVV10 relaxes that. Its edges are the free sheet's in HSE06, each moved as spin–orbit coupling moves r²SCAN's. The code is our DFT code, but for the crystal, the spin–orbit shifts and the glass's ε∞, which are VASP's.", "check_against_measurements": {"summary": "This method failed its check, against 20 barriers for holes by photoemission on MoS₂ and WS₂ of one or more layers. A change of insulator was 1.31 eV off (root mean square), where 0.5 was allowed and predicting no change gives 1.28. The values were 1.0 eV off, and the worst, one each of TiO₂ and ZnO, 2.5 eV. Three changes of channel on silica were 0.95 eV off, against 0.57. Six conduction edges by internal photoemission were from 0.4 eV too low to 1.4 eV too high. These figures are from before hydrogen was tethered to the anions in the melt. The channel's gap, which the barrier for electrons subtracts, is unchecked, as are the density, the permittivity and the bonds.", "properties": {}}, "caveats": ["The barriers rest on the dipoles of the film's faces, which the potential and the assumed amount of hydrogen set, and the standard errors leave that out. The potential feels no long-range field, and nothing keeps a film unpolarised. So a stack's barriers are for the film's middle, between faces whose own can differ by 2 eV. An insulator that is grown on a sheet may meet it quite differently, and its screening of the sheet's gap isn't included.", "A stack has a gap if r²SCAN gives it over 0.3 eV at its one k-point. The others are averaged in, and the mean is unsound if they are the majority.", "By our own rule, a cell is partly crystallised if its cations' strongest Bragg peak is over half a perfect crystal's. Glassy ones have 0.15 to 0.4 of it, and some lie between.", "The hybrid's gaps of these glasses can miss those of real films by about 2 eV either way. Silica's is 9.9 eV against a measured 8.9 (Afanas'ev and Stesmans, 2000).", "The quick quench leaves defects in some films, such as molecules of water, or silicon with under four anions."], "this_stack": {"electron_barrier_ev": 2.228, "hole_barrier_ev": 2.175, "r2scan_gap_at_one_k_point_ev": 2.254}, "mean_of_all_stacks": {"electron_barrier_ev": 2.157, "hole_barrier_ev": 2.246, "percent_with_a_gap": 100.0}, "partly_crystallised": false, "strongest_bragg_peak_of_the_cations": 0.305, "closest_pair_across_without_hydrogen": {"atoms": "Se–O", "angstrom": 2.96}, "hydrogens_on_no_anion": 0, "oxygens_with_two_or_more_hydrogens": 1, "quench_ps": 14.4, "structure_from_learned_potential": {"lattice_angstrom": [[11.424, 0.0, 0.0], [-5.712, 9.894, 0.0], [0.0, 0.0, 25.622]], "sites_fractional": [["W", 0.1563, 0.6664, 0.0704], ["Se", 0.8219, 0.3322, 0.0044], ["Se", 0.8246, 0.3321, 0.1334], ["W", 0.322, 0.9984, 0.0701], ["Se", 0.9899, 0.6653, 0.005], ["Se", 0.9888, 0.6659, 0.1349], ["W", 0.1561, 0.1645, 0.0683], ["Se", 0.8214, 0.8295, 0.0042], ["Se", 0.823, 0.8327, 0.1347], ["W", 0.3224, 0.4996, 0.0703], ["Se", 0.9884, 0.1643, 0.0036], ["Se", 0.9878, 0.163, 0.1315], ["W", 0.4885, 0.8326, 0.0711], ["Se", 0.1576, 0.5012, 0.0048], ["Se", 0.1541, 0.4973, 0.1345], ["W", 0.4878, 0.331, 0.0697], ["Se", 0.1561, 0.9972, 0.0041], ["Se", 0.1553, 0.9994, 0.1344], ["W", 0.6555, 0.6663, 0.0704], ["Se", 0.3233, 0.3342, 0.0043], ["Se", 0.3206, 0.3306, 0.1342], ["W", 0.8207, 0.9962, 0.0686], ["Se", 0.4889, 0.6678, 0.0064], ["Se", 0.4888, 0.6652, 0.1358], ["W", 0.6552, 0.1649, 0.0696], ["Se", 0.3231, 0.8321, 0.0054], ["Se", 0.3218, 0.8324, 0.1362], ["W", 0.8237, 0.4995, 0.0698], ["Se", 0.4884, 0.1647, 0.0048], ["Se", 0.4891, 0.1654, 0.1345], ["W", 0.9893, 0.8321, 0.0695], ["Se", 0.6552, 0.4989, 0.0061], ["Se", 0.6555, 0.498, 0.1345], ["W", 0.9899, 0.3324, 0.0684], ["Se", 0.6536, 0.9975, 0.0047], ["Se", 0.6577, 0.0001, 0.1348], ["Hf", 0.3628, 0.5311, 0.7461], ["O", 0.3532, 0.3255, 0.4357], ["Mg", 0.6024, 0.0923, 0.2973], ["Mg", 0.6846, 0.8562, 0.3044], ["O", 0.4944, 0.7086, 0.2914], ["Mg", 0.9893, 0.9119, 0.3376], ["O", 0.3326, 0.1649, 0.363], ["Hf", 0.3252, 0.8269, 0.567], ["O", 0.7275, 0.2873, 0.7753], ["Hf", 0.64, 0.9781, 0.5363], ["Hf", 0.8821, 0.4304, 0.7278], ["O", 0.8687, 0.5741, 0.3312], ["O", 0.0026, 0.4121, 0.4842], ["O", 0.2333, 0.6353, 0.6108], ["O", 0.5468, 0.2847, 0.6276], ["Mg", 0.7163, 0.2993, 0.4834], ["O", 0.4685, 0.4128, 0.7198], ["O", 0.4154, 0.569, 0.8189], ["Mg", 0.909, 0.1572, 0.3415], ["Hf", 0.0335, 0.9929, 0.5108], ["O", 0.2272, 0.6959, 0.5062], ["O", 0.0498, 0.2876, 0.2388], ["O", 0.6827, 0.0643, 0.6867], ["Mg", 0.8571, 0.2265, 0.2495], ["O", 0.189, 0.3616, 0.7675], ["O", 0.6056, 0.8323, 0.4823], ["O", 0.5113, 0.221, 0.4733], ["O", 0.7879, 0.608, 0.8903], ["Hf", 0.7518, 0.1179, 0.7674], ["Hf", 0.5707, 0.3268, 0.7638], ["O", 0.0468, 0.1028, 0.3505], ["O", 0.8313, 0.1913, 0.4019], ["O", 0.7233, 0.63, 0.47], ["Hf", 0.0929, 0.5005, 0.552], ["Mg", 0.9062, 0.9879, 0.8013], ["O", 0.8885, 0.9936, 0.4626], ["Mg", 0.3741, 0.0344, 0.4737], ["O", 0.4875, 0.8159, 0.5839], ["O", 0.4352, 0.1567, 0.8108], ["O", 0.9328, 0.3349, 0.3141], ["O", 0.2626, 0.6394, 0.7536], ["O", 0.1571, 0.4109, 0.8795], ["Mg", 0.3941, 0.6023, 0.6033], ["Hf", 0.8252, 0.6205, 0.5379], ["O", 0.8073, 0.8137, 0.8369], ["O", 0.6367, 0.7738, 0.3768], ["O", 0.2581, 0.4666, 0.548], ["O", 0.1823, 0.9543, 0.4957], ["Hf", 0.6496, 0.5984, 0.6803], ["Mg", 0.2245, 0.0146, 0.6031], ["O", 0.5069, 0.5187, 0.6259], ["O", 0.7361, 0.4059, 0.4188], ["Hf", 0.259, 0.7198, 0.6822], ["O", 0.9304, 0.2725, 0.7284], ["O", 0.3971, 0.0357, 0.5848], ["Hf", 0.5186, 0.3119, 0.4], ["O", 0.577, 0.1984, 0.354], ["O", 0.0754, 0.0411, 0.5863], ["O", 0.2785, 0.4219, 0.327], ["O", 0.3462, 0.6258, 0.4089], ["O", 0.3226, 0.9013, 0.4152], ["O", 0.9632, 0.6737, 0.4833], ["O", 0.7574, 0.1556, 0.4992], ["Mg", 0.1238, 0.4351, 0.2901], ["O", 0.9632, 0.5712, 0.5771], ["O", 0.5483, 0.4822, 0.3657], ["O", 0.539, 0.5972, 0.904], ["O", 0.8814, 0.8228, 0.5509], ["O", 0.4206, 0.941, 0.2953], ["O", 0.0434, 0.6185, 0.7033], ["O", 0.0955, 0.1933, 0.5073], ["O", 0.7016, 0.7953, 0.6598], ["O", 0.9817, 0.8485, 0.6742], ["Mg", 0.3475, 0.5109, 0.8893], ["Hf", 0.138, 0.9673, 0.7184], ["O", 0.8975, 0.1567, 0.8235], ["Mg", 0.4164, 0.9987, 0.7665], ["O", 0.3355, 0.2669, 0.5685], ["O", 0.7337, 0.4905, 0.7204], ["Hf", 0.5265, 0.0968, 0.6492], ["O", 0.8419, 0.8369, 0.286], ["Mg", 0.9918, 0.6904, 0.6403], ["Mg", 0.134, 0.2543, 0.5874], ["Hf", 0.8666, 0.6108, 0.4136], ["O", 0.5598, 0.9556, 0.7769], ["Mg", 0.79, 0.3173, 0.3624], ["O", 0.4538, 0.938, 0.505], ["O", 0.2223, 0.3355, 0.6587], ["Hf", 0.5924, 0.8528, 0.7123], ["O", 0.2641, 0.1096, 0.6707], ["Hf", 0.6147, 0.6269, 0.8353], ["O", 0.4967, 0.1565, 0.7187], ["O", 0.9543, 0.0991, 0.6606], ["Hf", 0.2176, 0.2655, 0.3749], ["O", 0.8239, 0.3459, 0.6577], ["Mg", 0.123, 0.6724, 0.7783], ["Mg", 0.0836, 0.2231, 0.7133], ["O", 0.1826, 0.624, 0.2859], ["Mg", 0.2893, 0.3455, 0.5028], ["Mg", 0.741, 0.4133, 0.613], ["Hf", 0.884, 0.9194, 0.6241], ["Mg", 0.1428, 0.5158, 0.4243], ["Mg", 0.0704, 0.6706, 0.3245], ["O", 0.6993, 0.4136, 0.5388], ["O", 0.7737, 0.956, 0.7495], ["Mg", 0.3616, 0.7577, 0.2738], ["O", 0.4157, 0.6662, 0.6816], ["Hf", 0.7396, 0.8026, 0.4412], ["O", 0.7999, 0.0103, 0.5819], ["O", 0.8933, 0.795, 0.3975], ["Hf", 0.324, 0.9875, 0.348], ["Mg", 0.5022, 0.2614, 0.55], ["Mg", 0.417, 0.7874, 0.4538], ["O", 0.1905, 0.8292, 0.6276], ["O", 0.1079, 0.3265, 0.4148], ["O", 0.6846, 0.2186, 0.2404], ["O", 0.9976, 0.3168, 0.5883], ["O", 0.9955, 0.4897, 0.7995], ["O", 0.0567, 0.6271, 0.4006], ["O", 0.0722, 0.0607, 0.7608], ["O", 0.4271, 0.9012, 0.6845], ["Mg", 0.1472, 0.775, 0.4569], ["Hf", 0.383, 0.3166, 0.6465], ["Hf", 0.4559, 0.5936, 0.3551], ["Hf", 0.9385, 0.2111, 0.4638], ["O", 0.6656, 0.1343, 0.5931], ["O", 0.7859, 0.6101, 0.6235], ["O", 0.1368, 0.8712, 0.3269], ["O", 0.5912, 0.6745, 0.7479], ["Hf", 0.8432, 0.1834, 0.6334], ["O", 0.7512, 0.0508, 0.294], ["O", 0.6009, 0.4527, 0.8218], ["O", 0.2154, 0.8667, 0.7573], ["Hf", 0.0521, 0.3525, 0.8176], ["H", 0.6663, 0.2879, 0.2297], ["H", 0.8658, 0.8517, 0.2496], ["H", 0.097, 0.2593, 0.2159], ["H", 0.8079, 0.5905, 0.3106], ["H", 0.767, 0.5238, 0.8735], ["H", 0.4203, 0.1689, 0.8467], ["H", 0.7302, 0.5804, 0.9212], ["H", 0.8516, 0.7934, 0.8647]]}, "structure_after_r2scan": {"lattice_angstrom": [[11.424, 0.0, 0.0], [-5.712, 9.894, 0.0], [0.0, 0.0, 25.622]], "sites_fractional": [["W", 0.0931, 0.6676, 0.0676], ["Se", 0.7591, 0.3357, 0.0009], ["Se", 0.7596, 0.3352, 0.1305], ["W", 0.2589, 0.0012, 0.067], ["Se", 0.9284, 0.6694, 0.0026], ["Se", 0.926, 0.6686, 0.1325], ["W", 0.0912, 0.1676, 0.0661], ["Se", 0.7588, 0.8324, 0.0006], ["Se", 0.7577, 0.8343, 0.1315], ["W", 0.2581, 0.5014, 0.0666], ["Se", 0.9249, 0.1674, 0.0004], ["Se", 0.9215, 0.1651, 0.1305], ["W", 0.4251, 0.8345, 0.0665], ["Se", 0.0925, 0.5023, 0.0012], ["Se", 0.0916, 0.4995, 0.1322], ["W", 0.4266, 0.3341, 0.0666], ["Se", 0.0921, 0.0009, 0.0016], ["Se", 0.0921, 0.0023, 0.1319], ["W", 0.5919, 0.667, 0.0663], ["Se", 0.2597, 0.335, 0.0014], ["Se", 0.2596, 0.3346, 0.131], ["W", 0.7571, 0.9993, 0.0654], ["Se", 0.4251, 0.6681, 0.0015], ["Se", 0.4252, 0.6678, 0.1318], ["W", 0.5925, 0.1674, 0.0661], ["Se", 0.2579, 0.834, 0.0018], ["Se", 0.2598, 0.8349, 0.1325], ["W", 0.76, 0.5023, 0.0668], ["Se", 0.4253, 0.1671, 0.0013], ["Se", 0.4268, 0.1678, 0.1319], ["W", 0.9257, 0.835, 0.067], ["Se", 0.593, 0.5003, 0.0021], ["Se", 0.5925, 0.5012, 0.132], ["W", 0.926, 0.3347, 0.0659], ["Se", 0.5909, 0.0004, 0.0006], ["Se", 0.5923, 0.0009, 0.1313], ["Hf", 0.3731, 0.5277, 0.7448], ["O", 0.3733, 0.3309, 0.4359], ["Mg", 0.6221, 0.0844, 0.2961], ["Mg", 0.7037, 0.8483, 0.3063], ["O", 0.5132, 0.7018, 0.2929], ["Mg", 0.0129, 0.9101, 0.3402], ["O", 0.3503, 0.1635, 0.3655], ["Hf", 0.3418, 0.8287, 0.5673], ["O", 0.7419, 0.2881, 0.7769], ["Hf", 0.6563, 0.9788, 0.5363], ["Hf", 0.8968, 0.4297, 0.7289], ["O", 0.8918, 0.5977, 0.3303], ["O", 0.0219, 0.4123, 0.4848], ["O", 0.2502, 0.6374, 0.6103], ["O", 0.5638, 0.2856, 0.6293], ["Mg", 0.7336, 0.3007, 0.4843], ["O", 0.4844, 0.4131, 0.7203], ["O", 0.426, 0.5683, 0.8178], ["Mg", 0.9261, 0.1497, 0.3442], ["Hf", 0.0506, 0.9931, 0.5118], ["O", 0.2455, 0.6962, 0.5063], ["O", 0.0712, 0.2916, 0.2367], ["O", 0.6991, 0.0653, 0.6877], ["Mg", 0.8792, 0.2181, 0.251], ["O", 0.202, 0.3609, 0.7692], ["O", 0.621, 0.8298, 0.4837], ["O", 0.5282, 0.221, 0.4739], ["O", 0.7933, 0.5989, 0.8949], ["Hf", 0.7656, 0.1176, 0.7686], ["Hf", 0.5866, 0.3289, 0.7649], ["O", 0.0666, 0.0998, 0.3512], ["O", 0.8432, 0.1783, 0.4038], ["O", 0.7389, 0.6263, 0.4701], ["Hf", 0.109, 0.5005, 0.5527], ["Mg", 0.9205, 0.9878, 0.8027], ["O", 0.9037, 0.9942, 0.4653], ["Mg", 0.3897, 0.034, 0.4735], ["O", 0.5049, 0.8199, 0.5853], ["O", 0.4505, 0.159, 0.8125], ["O", 0.9472, 0.3258, 0.3157], ["O", 0.277, 0.6395, 0.7535], ["O", 0.1686, 0.4173, 0.8805], ["Mg", 0.4115, 0.604, 0.6035], ["Hf", 0.842, 0.6191, 0.5382], ["O", 0.8212, 0.81, 0.8368], ["O", 0.6558, 0.7691, 0.3789], ["O", 0.2743, 0.4652, 0.5495], ["O", 0.1981, 0.9526, 0.4963], ["Hf", 0.6655, 0.5993, 0.6806], ["Mg", 0.2402, 0.0161, 0.6042], ["O", 0.5229, 0.5191, 0.6264], ["O", 0.7547, 0.4021, 0.4173], ["Hf", 0.2739, 0.7203, 0.6821], ["O", 0.947, 0.2744, 0.7321], ["O", 0.4133, 0.0377, 0.5859], ["Hf", 0.5352, 0.31, 0.4004], ["O", 0.589, 0.1872, 0.3536], ["O", 0.0905, 0.0427, 0.5871], ["O", 0.297, 0.4192, 0.3277], ["O", 0.3632, 0.6233, 0.4096], ["O", 0.3413, 0.9, 0.4155], ["O", 0.9788, 0.6672, 0.4836], ["O", 0.7764, 0.1587, 0.501], ["Mg", 0.1394, 0.4307, 0.2919], ["O", 0.9793, 0.5702, 0.5782], ["O", 0.5695, 0.4804, 0.3659], ["O", 0.5509, 0.6075, 0.9031], ["O", 0.8983, 0.8219, 0.5512], ["O", 0.4404, 0.935, 0.2956], ["O", 0.0581, 0.6168, 0.7032], ["O", 0.1152, 0.1941, 0.5073], ["O", 0.7168, 0.7959, 0.6608], ["O", 0.997, 0.8494, 0.6748], ["Mg", 0.3589, 0.5192, 0.888], ["Hf", 0.1522, 0.9679, 0.7193], ["O", 0.9097, 0.1552, 0.8255], ["Mg", 0.4307, 0.0007, 0.7682], ["O", 0.3514, 0.2654, 0.5698], ["O", 0.7492, 0.4904, 0.7213], ["Hf", 0.5426, 0.0969, 0.6507], ["O", 0.8611, 0.8272, 0.2892], ["Mg", 0.0071, 0.6908, 0.641], ["Mg", 0.153, 0.258, 0.5884], ["Hf", 0.8829, 0.6097, 0.413], ["O", 0.5733, 0.9561, 0.7778], ["Mg", 0.8013, 0.301, 0.3647], ["O", 0.4706, 0.9399, 0.5058], ["O", 0.2393, 0.3372, 0.6609], ["Hf", 0.6069, 0.8528, 0.7133], ["O", 0.2791, 0.1098, 0.6719], ["Hf", 0.6243, 0.6297, 0.8333], ["O", 0.5123, 0.1581, 0.7201], ["O", 0.9676, 0.0982, 0.6617], ["Hf", 0.2348, 0.2641, 0.376], ["O", 0.8377, 0.342, 0.659], ["Mg", 0.1376, 0.6728, 0.7788], ["Mg", 0.0968, 0.2224, 0.7147], ["O", 0.1979, 0.6192, 0.2868], ["Mg", 0.3093, 0.3466, 0.5041], ["Mg", 0.7586, 0.414, 0.6143], ["Hf", 0.8989, 0.9192, 0.6248], ["Mg", 0.1588, 0.5138, 0.4247], ["Mg", 0.0908, 0.6748, 0.3246], ["O", 0.715, 0.4125, 0.5398], ["O", 0.7871, 0.955, 0.7512], ["Mg", 0.379, 0.7501, 0.2778], ["O", 0.4293, 0.665, 0.6813], ["Hf", 0.7576, 0.8016, 0.4436], ["O", 0.8154, 0.009, 0.582], ["O", 0.9183, 0.8015, 0.4024], ["Hf", 0.3509, 0.9903, 0.3486], ["Mg", 0.5187, 0.2576, 0.5517], ["Mg", 0.4324, 0.7851, 0.4549], ["O", 0.2058, 0.8302, 0.6282], ["O", 0.1201, 0.3226, 0.4137], ["O", 0.7074, 0.2092, 0.2383], ["O", 0.0138, 0.3171, 0.5891], ["O", 0.0096, 0.4909, 0.8002], ["O", 0.0724, 0.6247, 0.4004], ["O", 0.0865, 0.0612, 0.7616], ["O", 0.4416, 0.9018, 0.6853], ["Mg", 0.1624, 0.7729, 0.4569], ["Hf", 0.3996, 0.3165, 0.6478], ["Hf", 0.4742, 0.5887, 0.3569], ["Hf", 0.9558, 0.209, 0.4653], ["O", 0.6793, 0.1329, 0.5935], ["O", 0.8013, 0.6102, 0.6241], ["O", 0.1634, 0.876, 0.3274], ["O", 0.6039, 0.6745, 0.7483], ["Hf", 0.8572, 0.181, 0.6326], ["O", 0.7718, 0.0429, 0.2946], ["O", 0.6131, 0.4557, 0.8229], ["O", 0.2291, 0.8675, 0.7582], ["Hf", 0.0633, 0.3519, 0.8185], ["H", 0.6932, 0.2832, 0.2308], ["H", 0.8869, 0.8437, 0.2531], ["H", 0.1225, 0.2687, 0.2137], ["H", 0.8442, 0.6346, 0.311], ["H", 0.7634, 0.5168, 0.8747], ["H", 0.4361, 0.1719, 0.8484], ["H", 0.7155, 0.5773, 0.917], ["H", 0.8609, 0.7845, 0.8647]]}, "definitions": "The barrier for holes is the channel's valence edge less the insulator's, and that for electrons is the insulator's conduction edge less the channel's. By our own rule, the glass's valence edge passes over one filled level for every 20 anions, which in oxides usually puts it 0.2 to 0.7 eV under the highest, and with nitrogen can put it further. Its conduction edge passes over up to as many empty levels that are spread over fewer than ten atoms.", "run_times": ["r²SCAN and HSE06 on the channel in our DFT code, 2 runs (3 to 12 atoms): 24 to 45 s each on 16 vCPUs (AMD EPYC, Intel Xeon).", "melt, quench and vibrations of the glass with PET-MAD, 6 runs (110 atoms): 1,648 to 2,528 s each on 4 vCPUs (AMD EPYC).", "r²SCAN relaxation of the glass in our DFT code, 6 runs (110 atoms): 123 to 495 s each on 16 vCPUs (AMD EPYC, Intel Xeon).", "levels of the glass in our DFT code, once with HSE06 and twice with dielectric-dependent PBE0, 6 runs (110 atoms): 381 to 506 s each on 16 vCPUs (AMD EPYC).", "melt and quench of the film with PET-MAD, 16 runs (142 atoms): 811 to 3,202 s each on 4 vCPUs (AMD EPYC, Intel Xeon).", "relaxation of the sheet on the film with PET-MAD and D3, 16 runs (178 atoms): 383 to 1,352 s each on 4 vCPUs (AMD EPYC).", "r²SCAN+rVV10 relaxation of the stack in our DFT code, 16 runs (178 atoms): 99 to 812 s each on 16 vCPUs (AMD EPYC, Intel Xeon)."]}